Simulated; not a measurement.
{"formula": "CdS", "space_group": "F-43m", "property": "the elastic constants, and the bulk, shear and Young's moduli", "method": {"name": "small strains, starting from the crystal as relaxed in LAK", "program": "VASP 6.6.1", "run_in": "LAK", "as_run": ["VASP strained the relaxed crystal, in LAK."], "in_general": "The cell is strained slightly along each independent direction, its atoms are relaxed, and the elastic constants are read from the stresses, in the ground state's own method and magnetic order. The moduli are Hill's means for a dense polycrystal at 0 K. They say how a perfect crystal gives at first, and nothing of when it yields or breaks. Our DFT code, VASP or ABINIT gives the forces and stresses, and our own scripts fit the constants to them. Outside our DFT code they also relax the atoms, and they correct VASP's stress for its cutoff."}, "notes": ["VASP strained the relaxed crystal, in LAK."], "values": {"bulk_modulus_in_GPa": 58, "shear_modulus_in_GPa": 19, "Young's_modulus_in_GPa": 50}, "structure": {"cell": {"a": 5.961}, "sites": [["Cd", "4a", 0, 0, 0], ["S", "4c", 0.25, 0.25, 0.25]], "relaxed_in": "LAK", "starting_structure": "a measured one from the Crystallography Open Database"}, "notes_on_the_results": {"notes": ["Elastic constants in GPa (atoms relaxed under strains of about 1%): C₁₁ = 72.1, C₁₂ = 51.3, C₄₄ = 27.4.", "A polycrystal, by Hill's mean: bulk modulus 58.2 GPa, shear modulus 18.6 GPa, Young's modulus 50.4 GPa, Poisson's ratio 0.36."]}, "run_times": {"this_calculation": ["The learned potential PET-OMat, finite-difference Hessian to precondition DFT's relaxation, 2 runs (2 atoms): 9 s each on 4 vCPUs (AMD EPYC).", "VASP, LAK relaxation in a fixed cell for the elastic constants, 2 runs (2 atoms, 7×7×7 k-mesh, 3 steps): 54 to 60 s each on 4 vCPUs (AMD EPYC).", "Together these used 8.8 vCPU-minutes."]}}